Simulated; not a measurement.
{"formula": "Bi2Sn2Se5", "space_group": "P-3m1", "property": "band gap", "method": {"name": "HSE06, without phonons or spin–orbit coupling, but for the values that name the coupling", "program": "dft", "known_error": "In our tests on 56 compounds of Tl, Pb or Bi, HSE06 without spin–orbit coupling missed the measured gap by 0.5 eV on average, and was usually too wide."}, "notes": ["The change that spin–orbit coupling makes to the gap is from HSE06 made self-consistent with it.", "The gap with the coupling is the one to compare with measurement.", "In our tests on 16 gaps under 4 eV, HSE06 with the coupling was 0.2 eV narrower than measured on average, and it can be 1 eV narrower in an ionic crystal."], "caution": "Some of these results are doubtful; see the notes after them.", "structure": {"cell": {"a": 4.182, "c": 16.697}, "sites": [["Bi", "2c", 0, 0, 0.3261], ["Sn", "2d", "1/3", "2/3", 0.1061], ["Se", "1a", 0, 0, 0], ["Se", "2d", "1/3", "2/3", 0.4173], ["Se", "2d", "1/3", "2/3", 0.7904]], "relaxed_in": "r²SCAN+rVV10", "starting_structure": "a calculated one, made by putting other elements into a structure from the Materials Project or the Crystallography Open Database and relaxing it with the learned potential PET-OMat"}, "values": {"band_gap_eV": 0.59, "gap_type": "direct", "valence_top_at": "Γ", "conduction_bottom_at": "Γ", "least_direct_gap_eV": 0.59, "band_gap_with_spin_orbit_eV": 0.13, "gap_type_with_spin_orbit": "indirect", "least_direct_gap_with_spin_orbit_eV": 0.23}, "ground_state": {"method": "r²SCAN+rVV10", "program": "dft", "energy_above_hull_meV_per_atom": 18, "band_gap_eV": 0.43, "band_gap_with_spin_orbit_eV": 0.0, "magnetic_order": "none"}, "notes_on_the_results": {"notes": ["In so narrow a gap the coupling may have inverted the bands, which this calculation doesn't check."]}, "run_times": {"this_property": ["HSE06 single point with band energies, 2 runs (9 atoms, bands at 7 k-points): 24 s (36 k-points) and 48 s (98 k-points) on 16 vCPUs (AMD EPYC).", "HSE06+SOC single point with band energies, 3 runs (9 atoms, 36 k-points): from 2.0 min (bands at 3 k-points) to 2.2 min (bands at 1 k-point) on 32 vCPUs (AMD EPYC), summing to 6.2 min.", "Together these used 3.6 vCPU-hours."]}}